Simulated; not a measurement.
{"formula": "MoFeSi", "space_group": "F-43m", "property": "relaxed structure and formation energy", "method": {"name": "r²SCAN", "program": "our DFT code", "known_error": "On alloys and other crystals with few anions or none in our tests, it missed measured formation enthalpies by 0.05 eV per atom and volumes by 1.5% on average. Its competing phases and elements may have used any of our builds. Put on one zero, their energies agreed within 0.13 meV per atom in nine of ten, but about one magnetic run in fifty ended in another state."}, "notes": ["A learned potential took the relaxation's first steps, and DFT finished it. No distortion of lower symmetry was looked for, except any that an order of spins or orbitals brings, so the crystal may be unstable against one.", "The hull is built from a list of measured and predicted phases of these elements, in the same method. Most of those were relaxed by a learned potential and then loosely by DFT, which in a few left the potential's cell as it was.", "In our tests the cohesive energies of 22 transition metals missed by 0.4 eV per atom on average, and a compound carries its elements' errors in proportion.", "The formation energy is relative to bcc Mo, ferromagnetic bcc Fe and diamond Si.", "r²SCAN puts the magnetic metals Cr, Fe and Co too low in energy beside many of their compounds, so one that has been made can seem unstable, most of all where that element is among its competing phases. In our tests, the formation energies of CoSb, Co₂P, Zr₂Co, HfCo₂, FeGe, FeSi and Cr₃Si lay about 0.1 to 0.2 eV per atom above measured ones, but those of Pt's alloys with Cr or Fe (CrPt₃, FePt, FePt₃ and Fe₃Pt) lay about as far below."], "caution": "Some of these results are doubtful; see the notes after them.", "structure": {"cell": {"a": 5.502}, "sites": [["Mo", "4a", 0, 0, 0], ["Fe", "4c", 0.25, 0.25, 0.25], ["Si", "4b", 0.5, 0.5, 0.5]], "relaxed_in": "r²SCAN", "before_relaxation": {"source": "a calculated one from the Open Quantum Materials Database", "space_group": "F-43m", "cell": {"a": 5.527}, "sites": [["Mo", "4a", 0, 0, 0], ["Fe", "4c", 0.25, 0.25, 0.25], ["Si", "4b", 0.5, 0.5, 0.5]]}}, "values": {"formation_energy_eV_per_atom": -0.222, "energy_above_hull_meV_per_atom": 110, "cohesive_energy_eV_per_atom": 5.21, "band_gap_eV": 0.0, "states_at_fermi_level_per_eV_per_atom": 0.04, "unenhanced_sommerfeld_coefficient_mJ_per_K2_per_mol_of_atoms": 0.09, "density_g_per_cm3": 7.17, "volume_Å3_per_atom": 13.88, "magnetic_order": "none", "dimensions_of_bonding": 3, "is_polar": false, "nearest_neighbours_Å": {"Fe–Si": 2.38, "Mo–Fe": 2.38}, "neighbours": {"Mo": "4 Fe at 2.38 Å and 6 Si at 2.75 Å", "Fe": "4 Si at 2.38 Å and 4 Mo at 2.38 Å", "Si": "4 Fe at 2.38 Å and 6 Mo at 2.75 Å"}, "shortest_distances_of_other_pairs_Å": {"Mo–Mo": 3.89, "Fe–Fe": 3.89, "Si–Si": 3.89}, "lowest_mixture_of_other_formulas": [{"formula": "Mo5Si3", "space_group": "I4/mcm", "share_of_atoms": 0.508, "formation_energy_eV_per_atom": -0.399, "structure_is_from": "the Materials Project"}, {"formula": "Fe3Si", "space_group": "Pm-3n", "share_of_atoms": 0.444, "formation_energy_eV_per_atom": -0.217, "structure_is_from": "our own calculations"}, {"formula": "MoSi2", "space_group": "I4/mmm", "share_of_atoms": 0.048, "formation_energy_eV_per_atom": -0.471, "structure_is_from": "the Materials Project"}], "energy_above_that_mixture_meV_per_atom": 99}, "repeats": [{"of": "relaxation and ground state", "report": ["VASP relaxed MoFeSi again in r²SCAN, from our DFT code's structure but with its own starting spins, with VASP's own PAW files and energies of the elements. Our DFT code's values are in brackets.", "It has space group F-43m, with a = 5.500 Å (5.502 Å).", "Formation energy: −0.227 eV per atom (−0.222).", "Volume: 13.86 Å³ per atom (13.88).", "Gap: 0.00 eV (0.00)."], "run_times": {"this_calculation": ["The learned potential PET-OMat, finite-difference Hessian to precondition DFT's relaxation, 2 runs (3 atoms): 8 to 12 s each on 4 vCPUs (AMD EPYC)."]}}], "notes_on_the_results": {"notes": ["The states at the Fermi level are averaged over about 0.1 eV. Its bands overlap so little that this average may be what gives it most of them, so they and the Sommerfeld coefficient are only rough.", "The crystal lies 110 meV per atom above another structure of this formula, one from our own calculations in space group Cmcm. That structure has a formation energy of −0.332 eV per atom and 12.4 Å³ per atom, and is listed with 12 atoms in its primitive cell. On its own mesh of k-points, that structure's gap is zero in r²SCAN.", "The Fe₃Si in the mixture lies 15 meV per atom below a measured form, which is in space group Fm-3m (COD 9015475).", "No lower state came from starting with parallel or opposed spins.", "It has no gap, as the valence and conduction bands overlap, by at least 0.12 eV.", "Its bands, in r²SCAN, touch or overlap only slightly, and that functional can close a real gap."]}, "run_times": {"relaxation_and_ground_state": ["The learned potential PET-OMat, first guess at the structure, which DFT may not use (3 atoms): 8 s on 4 vCPUs (AMD EPYC).", "Our DFT code, r²SCAN single point, 8 runs: from 4 s (3 atoms, 9×9×9 k-mesh, spin-polarised, light settings) to 30 s (6 atoms, 432 k-points, spin-polarised, light settings) on 4 vCPUs (Intel Xeon), summing to 83 s.", "Our DFT code, r²SCAN relaxation, 2 runs (3 atoms): 7 s (1,024 k-points, 5 steps) and 13 s (17×17×17 k-mesh, 2 steps) on 4 vCPUs (Intel Xeon).", "Our DFT code, r²SCAN single point with band energies, 3 runs (3 atoms, 1,024 k-points): from 5 s (bands at 6 k-points) to 7 s (bands at 515 k-points) on 4 vCPUs (Intel Xeon), summing to 19 s.", "Together these used 8.7 vCPU-minutes."]}}